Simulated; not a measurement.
{"material": "amorphous Al₅₀Si₅₀ oxynitride with 19% N", "family": "silicate glasses and oxynitrides", "design": {"base": "Si", "second": "Al", "second_percent": 50, "third": null, "third_percent": 0, "fourth": null, "fourth_percent": 0, "nitrogen": 19}, "nominal_atomic_percent": {"Al": 19.24, "N": 11.69, "O": 49.82, "Si": 19.24}, "method": "One cell of this glass, which learned potentials quenched from the melt and DFT then relaxed. One cell's values scatter about the glass's. Springs kept the hot anions from pairing. So fast a quench leaves more disorder than a real glass has, and the composition may really crystallise or unmix. VASP then calculated the cells in r²SCAN+rVV10 at one k-point, without spin. A learned potential proposes how the ions follow a strain or a field, and directions in which it slides are pinned. That can leave one cell's modulus a fifth too high. The moduli are Voigt's averages, an upper bound. Neighbours are counted within 1.32 times the cation's usual distance to its three nearest anions, and their means are over the cations. The mean bond length averages each kind of bond's median. The formation energy is from the elements' crystals and molecules, with no correction. The electrons' responses are plain r²SCAN's. The spectrum is of independent electrons on a finer mesh, with the empty bands raised by HSE06's shift. Tauc's line is fitted where α is 30,000 to 200,000 per cm, and no gap is given where it ends well below the cells' lowest transitions. The index is at 633 nm, from ε∞ in a finite field, with that spectrum's dispersion.", "check_against_measurements": {"summary": "Against measurements on dense films and bulk glasses of oxides and oxynitrides, this method's mean error, and its root-mean-square error in a change, were: density 1% low and 5% (45 cases); Young's modulus 18% low and 21% (29 cases); index 1% high and 3% (34 cases); dielectric constant κ 3% low and 37% (76 cases); Tauc gap 13% low and 23% (31 cases, and 1 with no value). Over amorphous materials of all sorts, they were 1% high and 2% for 50 bond lengths, and 1% high and 13% for 53 coordination numbers. No formation energy or thermal conductivity was compared.", "properties": {"density": {"bar": "met", "least_change_taken_as_resolved": "12%"}, "Young's modulus": {"bar": "missed, with an error in a change of 21% (23% among films), against a bar of 11% and 64% for predicting no change", "least_change_taken_as_resolved": "26%"}, "refractive index": {"bar": "missed, with an error in a change of 4.1% among films, against a bar of 3.5% and 19% for predicting no change", "least_change_taken_as_resolved": "7%"}, "dielectric constant κ": {"bar": "missed, with an error in a change of 37% (45% among films), against a bar of 15% and 90% for predicting no change", "least_change_taken_as_resolved": "45%"}, "Tauc gap": {"bar": "missed, with an error in a change of 23%, against a bar of 9% and 39% for predicting no change", "least_change_taken_as_resolved": "26%"}, "mean bond length": {"bar": "missed, with an error in a change of 2.7% among films, against a bar of 2% and 22% for predicting no change", "least_change_taken_as_resolved": "4%"}, "mean coordination number": {"bar": "missed, with an error in a change of 13% (15% among films), against a bar of 10% and 69% for predicting no change", "least_change_taken_as_resolved": "17%"}}}, "atoms_in_the_cell": {"Al": 20, "N": 12, "O": 52, "Si": 20}, "density_g_per_cm3": 2.763, "youngs_modulus_gpa": 120.346, "mean_coordination": 4.15, "mean_bond_length_angstrom": 1.747, "formation_energy_ev_per_atom": -2.64, "bulk_modulus_gpa": 85.639, "shear_modulus_gpa": 47.538, "failures": [], "structure_from_the_learned_potential": {"cubic_cell_side_angstrom": 10.821, "positions_angstrom": {"Al": [[2.958, 9.522, 6.884], [7.239, 7.355, 7.497], [9.519, 10.178, 0.743], [7.736, 1.086, 8.87], [5.882, 9.71, 7.671], [5.121, 1.077, 2.466], [9.959, 5.094, 6.728], [4.588, 3.737, 4.284], [3.276, 3.332, 1.536], [5.317, 3.194, 7.458], [0.431, 7.907, 9.999], [10.162, 6.84, 1.669], [4.996, 5.977, 6.25], [3.151, 9.753, 10.05], [9.474, 1.981, 6.22], [0.571, 2.086, 1.251], [6.65, 2.067, 4.622], [0.44, 4.747, 0.14], [3.706, 6.85, 3.58], [4.975, 10.025, 4.583]], "N": [[6.434, 0.291, 4.077], [1.174, 1.89, 2.978], [7.535, 2.65, 1.079], [5.736, 2.865, 3.106], [4.778, 4.249, 0.902], [10.812, 6.472, 5.978], [8.531, 0.003, 2.181], [6.172, 0.055, 8.977], [4.857, 8.243, 4.13], [10.52, 3.425, 6.758], [8.499, 7.231, 1.014], [6.024, 0.468, 1.008]], "O": [[0.554, 6.569, 0.301], [4.525, 5.457, 4.642], [1.68, 3.568, 0.773], [3.843, 2.537, 8.104], [7.415, 9.144, 6.889], [3.625, 6.477, 1.849], [6.721, 6.48, 3.21], [8.593, 0.575, 7.348], [8.484, 0.573, 10.503], [7.588, 8.7, 3.901], [1.192, 2.131, 8.727], [3.054, 3.724, 3.356], [10.035, 2.801, 0.467], [3.466, 1.586, 1.789], [3.296, 8.823, 8.533], [5.96, 6.706, 0.642], [3.726, 6.797, 7.124], [5.677, 7.959, 8.273], [6.881, 2.771, 8.369], [8.172, 2.495, 5.241], [4.597, 9.308, 10.778], [10.647, 8.872, 1.69], [8.375, 5.038, 7.523], [0.665, 4.486, 4.171], [8.914, 10.475, 4.968], [1.897, 10.799, 4.594], [1.621, 8.711, 6.258], [0.332, 0.316, 0.766], [6.565, 6.914, 5.847], [9.713, 8.898, 10.194], [4.639, 9.915, 6.383], [1.667, 9.051, 10.708], [2.314, 10.108, 2.197], [2.107, 6.744, 4.186], [2.958, 0.569, 9.682], [2.053, 2.483, 5.411], [7.416, 4.824, 1.685], [0.679, 7.492, 8.39], [9.92, 8.923, 6.92], [5.318, 2.803, 5.666], [4.015, 0.44, 3.74], [10.802, 0.859, 6.167], [9.885, 4.959, 1.312], [0.211, 4.512, 9.236], [10.414, 6.717, 3.344], [8.192, 4.507, 10.123], [7.163, 9.107, 10.682], [5.545, 4.893, 7.445], [2.415, 0.473, 7.114], [8.159, 7.255, 8.945], [3.933, 6.479, 9.92], [9.226, 2.615, 8.762]], "Si": [[7.9, 10.302, 3.686], [0.641, 6.153, 4.392], [8.105, 3.886, 8.653], [1.592, 3.195, 3.994], [1.488, 0.976, 5.766], [6.231, 3.624, 1.645], [7.629, 0.979, 1.086], [7.184, 6.459, 1.659], [8.752, 3.853, 0.744], [2.675, 1.531, 8.458], [0.001, 3.163, 8.381], [6.429, 7.646, 4.28], [1.094, 9.751, 1.275], [4.146, 7.349, 8.564], [8.272, 8.014, 10.349], [2.458, 0.646, 3.124], [0.384, 7.89, 6.856], [8.815, 9.989, 6.502], [4.516, 5.976, 0.608], [5.93, 10.181, 10.549]]}}, "structure_relaxed_by_dft": {"cubic_cell_side_angstrom": 10.809, "positions_angstrom": {"Al": [[2.957, 9.522, 6.88], [7.231, 7.335, 7.48], [9.513, 10.165, 0.734], [7.728, 1.088, 8.867], [5.875, 9.69, 7.662], [5.127, 1.069, 2.485], [9.938, 5.087, 6.699], [4.575, 3.733, 4.285], [3.273, 3.323, 1.539], [5.308, 3.199, 7.456], [0.435, 7.892, 9.986], [10.152, 6.836, 1.666], [4.983, 5.971, 6.238], [3.154, 9.733, 10.04], [9.464, 1.984, 6.238], [0.574, 2.083, 1.233], [6.644, 2.067, 4.621], [0.441, 4.737, 0.142], [3.701, 6.847, 3.573], [4.971, 10.01, 4.583]], "N": [[6.431, 0.291, 4.061], [1.168, 1.893, 2.966], [7.545, 2.649, 1.102], [5.728, 2.863, 3.112], [4.777, 4.242, 0.902], [10.796, 6.47, 5.968], [8.535, 10.804, 2.179], [6.163, 0.054, 8.969], [4.851, 8.234, 4.123], [10.521, 3.428, 6.748], [8.49, 7.227, 1.008], [6.02, 0.478, 1.014]], "O": [[0.554, 6.559, 0.305], [4.517, 5.453, 4.629], [1.687, 3.564, 0.767], [3.834, 2.549, 8.104], [7.406, 9.123, 6.878], [3.622, 6.472, 1.843], [6.705, 6.469, 3.197], [8.573, 0.573, 7.341], [8.48, 0.575, 10.494], [7.582, 8.683, 3.897], [1.185, 2.124, 8.728], [3.047, 3.722, 3.348], [10.036, 2.809, 0.453], [3.466, 1.579, 1.802], [3.301, 8.817, 8.519], [5.952, 6.699, 0.621], [3.697, 6.773, 7.105], [5.664, 7.931, 8.247], [6.863, 2.768, 8.36], [8.168, 2.485, 5.241], [4.594, 9.289, 10.781], [10.639, 8.853, 1.684], [8.357, 5.039, 7.501], [0.658, 4.49, 4.164], [8.913, 10.45, 4.965], [1.883, 10.794, 4.586], [1.621, 8.714, 6.253], [0.334, 0.314, 0.756], [6.56, 6.897, 5.831], [9.709, 8.888, 10.178], [4.635, 9.907, 6.377], [1.668, 9.036, 10.688], [2.312, 10.094, 2.195], [2.103, 6.745, 4.173], [2.955, 0.565, 9.683], [2.052, 2.483, 5.4], [7.408, 4.823, 1.671], [0.691, 7.474, 8.382], [9.913, 8.913, 6.934], [5.307, 2.799, 5.668], [4.009, 0.433, 3.747], [10.789, 0.857, 6.183], [9.88, 4.956, 1.321], [0.213, 4.518, 9.23], [10.39, 6.719, 3.339], [8.174, 4.504, 10.108], [7.162, 9.108, 10.673], [5.542, 4.901, 7.446], [2.418, 0.479, 7.112], [8.148, 7.245, 8.93], [3.913, 6.463, 9.903], [9.211, 2.615, 8.738]], "Si": [[7.901, 10.285, 3.681], [0.636, 6.159, 4.386], [8.086, 3.886, 8.636], [1.58, 3.197, 3.985], [1.485, 0.978, 5.768], [6.226, 3.617, 1.651], [7.629, 0.977, 1.096], [7.172, 6.456, 1.646], [8.743, 3.856, 0.745], [2.671, 1.533, 8.461], [0.006, 3.171, 8.37], [6.418, 7.633, 4.27], [1.097, 9.734, 1.27], [4.127, 7.329, 8.542], [8.264, 8.006, 10.331], [2.458, 0.652, 3.118], [0.39, 7.88, 6.85], [8.809, 9.972, 6.501], [4.509, 5.965, 0.597], [5.921, 10.176, 10.54]]}}, "run_times": ["melt and quench on the learned potential PET-MAD-S 1.6, 6 runs (99 to 104 atoms): 3,065 to 6,765 s each on 4 vCPUs (AMD EPYC, Intel Xeon).", "r²SCAN+rVV10 relaxation in VASP, 6 runs (99 to 104 atoms): 177 to 472 s each on 16 vCPUs (AMD EPYC, Intel Xeon).", "r²SCAN response to a field in VASP, 4 runs (101 to 104 atoms): 472 to 758 s each on 16 vCPUs (AMD EPYC, Intel Xeon).", "r²SCAN+rVV10 force constants in VASP, 4 runs (101 to 104 atoms): 546 to 703 s each on 16 vCPUs (AMD EPYC, Intel Xeon).", "r²SCAN+rVV10 elastic constants in VASP, 6 runs (99 to 104 atoms): 473 to 816 s each on 16 vCPUs (Intel Xeon).", "HSE06 levels in VASP, 4 runs (101 to 104 atoms): 78 to 156 s each on 16 vCPUs (AMD EPYC, Intel Xeon).", "r²SCAN optical spectrum in VASP, 4 runs (101 to 104 atoms): 333 to 473 s each on 16 vCPUs (Intel Xeon)."]}